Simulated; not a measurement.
{"formula": "CaScIrO6", "space_group": "P-31c", "property": "magnetic ground state among collinear orders", "method": {"name": "r²SCAN", "program": "The DFT code, and the DFT code for spin–orbit coupling, in r²SCAN's locally collinear form", "known_error": "On oxides and halides that come out as metals without a U in our tests, it told rightly whether a magnet has a net moment or is an antiferromagnet in 25 of 44, and gave moments to 32 of 38 that have no magnetic order. Its competing phases and elements may have used any of our builds. Put on one zero, their energies agreed within 0.13 meV per atom in nine of ten, but about one magnetic run in fifty ended in another state."}, "notes": ["The moments are spins alone, and a site's is that within a sphere whose radius is about 0.4 of its atom's shortest bond. That holds only a third to three quarters of a 4d or 5d ion's spin.", "The values with spin–orbit coupling rest on a further run, with no atom moved and the spins started along c. All the others leave it out.", "The polarisation is averaged over about 0.1 eV.", "Without a U, r²SCAN can turn an insulating oxide or halide with moments into a metal.", "The magnetic orders were compared without spin–orbit coupling, which is strong on Ir, and can change which is lowest.", "r²SCAN can give a metal moments that are too large, or that the real one lacks, and can choose the wrong order."], "caution": "Some of these results are doubtful; see the notes after them.", "values": {"magnetic_order": "ferromagnetic", "kind_of_order_is_decided_in_this_method": true, "net_moment_μB_per_formula_unit": 2.0, "magnetisation_T": 0.2, "site_moments_μB": {"Ir": 0.79, "O": 0.12}, "spin_polarisation_at_fermi_level_percent": 100, "whole_band_gap_of_the_insulating_spin_eV": 1.02, "with_spin_orbit": {"sizes_of_spin_moments_μB": {"Ir": 0.71}, "net_spin_moment_μB_per_formula_unit": 1.8}, "without_it_on_the_same_k_points": {"sizes_of_spin_moments_μB": {"Ir": 0.8}, "net_spin_moment_μB_per_formula_unit": 2.0}, "list_of_orders": [{"order": "parallel spins", "energy_meV_per_magnetic_atom": 0}, {"order": "spins opposed in none of the Ir–Ir pairs at 5.27 Å and half at 5.75 Å", "energy_meV_per_magnetic_atom": 16.2}, {"order": "spins opposed in 2/3 of the Ir–Ir pairs at 5.27 Å and 1/3 at 5.75 Å", "energy_meV_per_magnetic_atom": 16.8}, {"order": "spins opposed in 2/3 of the Ir–Ir pairs at 5.27 Å and 2/3 at 5.75 Å", "energy_meV_per_magnetic_atom": 22}]}, "structure": {"cell": {"a": 5.27, "c": 9.759}, "sites": [["Ca", "2b", 0, 0, 0], ["Sc", "2c", "1/3", "2/3", 0.25], ["Ir", "2d", "2/3", "1/3", 0.25], ["O", "12i", 0.0279, 0.3771, 0.6409]], "relaxed_in": "r²SCAN", "starting_structure": "a calculated one from the Alexandria database"}, "ground_state": {"method": "r²SCAN", "program": "The DFT code, and the DFT code for spin–orbit coupling, in r²SCAN's locally collinear form", "energy_above_hull_meV_per_atom": 92}, "notes_on_the_results": {"notes": ["By their coarse meshes of k-points, the list's energies can be several meV off.", "No state is clearly lower than this one, of those found from nine collinear starts. The list's distances and energies, per Ir, are from rougher runs with fewer k-points, on the structure relaxed from parallel spins. With the full k-points, and relaxed only where that promised a gain, the best other state lies 16.3 meV per Ir higher. The list leaves out further states, from +23 up.", "The Ir ions lie on a symmetry axis and, by a rough count from the net moment, may have their d level partly filled. Uniform strains that split it led to no clearly lower state, but no run started from a Jahn–Teller distortion that alternates from ion to ion. So r²SCAN could have missed a gap that needs such a distortion, or an order of the orbitals or charges.", "It is a half-metal, with its gap in the minority spin.", "With spin–orbit coupling, Ir's spin density can point many ways within each atom, and r²SCAN has no unique form for that. The run with it takes the locally collinear form, which follows the spin's direction at each point. The gap and Ir's spin can depend strongly on that choice, and on the code. The projected form, which is the DFT code's default and takes only the spin along one axis, tends to give narrower gaps, and the multicollinear form wider ones. None is known to be the most accurate.", "The integral of the spin density's size, whatever its direction, is 1.89 μB per formula unit with the coupling and 2.08 without it."]}}